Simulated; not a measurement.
{"formula": "Pb3(B3O7)(NO3)", "space_group": "Pnma", "property": "relaxed structure and ground state", "method": {"name": "revPBE+D3", "program": "dft", "in_general": "The crystal is relaxed with density functional theory in a plane-wave PAW code, using revPBE+D3, with spin. That is revPBE, a GGA functional, with the D3(BJ) correction for dispersion forces. DFT starts from a learned potential's guess (PET-MAD or PET-OMat) where that lies near the starting structure, and from the starting structure too where the guess goes far. A few collinear magnetic orders are tried wherever a moment survives, and the relaxation keeps the starting symmetry unless such an order lowers it. All this is at 0 K, for perfectly ordered crystals, without zero-point energy, spin–orbit coupling or a Hubbard U.", "caveats": ["Spin–orbit coupling, which is left out, may narrow this gap. In our tests on 186 insulators with lead, pooled over methods from PBE and r²SCAN to hybrids and G₀W₀, it took 0.3 eV off the gap in the median, and up to 1.4."]}, "caution": "Some of these results are doubtful; see the notes after them.", "values": {"volume_Å3_per_atom": 13.89, "density_g_per_cm3": 5.82, "formation_energy_eV_per_atom": -1.56, "band_gap_eV": 3.11, "least_direct_gap_eV": 3.15, "magnetic_order": "none"}, "structure": {"cell": {"a": 10.436, "b": 8.092, "c": 11.185}, "sites": [["Pb", "4c", 0.2274, 0.25, 0.0349], ["Pb", "8d", 0.0782, 0.5195, 0.7683], ["B", "4c", 0.1597, 0.25, 0.3018], ["B", "8d", 0.1226, 0.0995, 0.4946], ["N", "4c", 0.3844, 0.25, 0.5893], ["O", "4c", 0.0542, 0.25, 0.2131], ["O", "4c", 0.1016, 0.25, 0.5538], ["O", "4c", 0.2829, 0.25, 0.2364], ["O", "4c", 0.3668, 0.25, 0.7012], ["O", "8d", 0.1041, 0.6141, 0.0334], ["O", "8d", 0.1204, 0.5428, 0.5609], ["O", "8d", 0.1525, 0.0961, 0.3746]], "relaxed_in": "revPBE+D3", "starting_structure": "a measured one from the Crystallography Open Database", "before_relaxation": {"space_group": "Pnma", "cell": {"a": 10.348, "b": 7.891, "c": 11.212}, "sites": [["Pb", "4c", 0.2237, 0.25, 0.0362], ["Pb", "8d", 0.0867, 0.5191, 0.7647], ["B", "4c", 0.1539, 0.25, 0.3043], ["B", "8d", 0.1232, 0.0974, 0.4963], ["N", "4c", 0.3838, 0.25, 0.5942], ["O", "4c", 0.0437, 0.25, 0.2223], ["O", "4c", 0.1002, 0.25, 0.5538], ["O", "4c", 0.2734, 0.25, 0.2332], ["O", "4c", 0.3616, 0.25, 0.7012], ["O", "8d", 0.1024, 0.6151, 0.0377], ["O", "8d", 0.1209, 0.5484, 0.561], ["O", "8d", 0.1527, 0.0952, 0.3767]]}}, "measured": ["Measured at an unlisted temperature: a = 10.348 Å, b = 7.891 Å and c = 11.212 Å (Song et al., Inorganic Chemistry, 2013; COD 4335616). The relaxed volume is 3.2% larger. In the measured cell, the relaxed fractional coordinates put every atom within 0.15 Å of its measured place."], "notes_on_the_results": {"notes": ["Relaxed Pb₃(B₃O₇)(NO₃): space group Pnma, 68 atoms in the primitive cell, 13.89 Å³ per atom, 5.82 g/cm³", "Neighbours: Pb1 has 4 O (3 at 2.33 and 1 at 2.69 Å) [PbO₄, all to one side, with angles of 57, 73, 92 and 111°; 2 more O at 3.22 Å]. Pb2 has 4 O (3 at 2.33 to 2.39 and 1 at 2.96 Å) [PbO₄, all to one side, with angles of 53 to 104°; 4 more O at 3.08 to 3.12 Å]. B1 has 4 O (2 at 1.48 and 2 at 1.49 Å). B2 has 3 O (1 at 1.37, 1 at 1.38 and 1 at 1.40 Å). N has 3 O at 1.27 Å. O1 has 1 B at 1.48 Å and 3 Pb (2 at 2.33 and 1 at 2.69 Å). O2 has 2 B at 1.40 Å (120° apart). O3 has 1 B at 1.48 Å and 3 Pb (1 at 2.33 and 2 at 2.39 Å). O4 and O5 have 1 N at 1.27 Å. O6 has 1 B at 1.37 Å and 2 Pb at 2.33 and 2.37 Å. O7 has 2 B at 1.38 and 1.49 Å (122° apart) and 1 Pb at 2.96 Å. The shortest Pb–B distance is 3.07 Å and Pb–Pb 3.73 Å.", "Formation energy: −1.560 eV per atom, from fcc Pb (space group Fm-3m), α-rhombohedral B (space group R-3m), N₂ molecules and O₂ molecules.", "D3's coefficients for Pb aren't steady in this crystal. As its lengths go from 85% to 102%, their change moves D3's energy by 8.7 meV per atom, by the program s-dftd3. In our tests of HSE06+D3, crystals in which it moved by over 8 meV per atom typically came out 2% larger in volume than in r²SCAN+rVV10, and others 3% smaller. So this cell and its energy may be false.", "Magnetism: no moments survive from a start with parallel spins.", "Band gap (revPBE+D3): 3.11 eV, indirect, from Γ to the zone-boundary point k = (0.5, 0, 0.5). The least direct gap is 3.15 eV, at Γ. Spin–orbit coupling, which is left out, may narrow this gap. In our tests on 186 insulators with lead, pooled over methods from PBE and r²SCAN to hybrids and G₀W₀, it took 0.3 eV off the gap in the median, and up to 1.4. Here k is in the reciprocal axes of the conventional cell."], "on_the_method": {"caveats": ["D3's coefficients for Pb aren't steady in this crystal. As its lengths go from 85% to 102%, their change moves D3's energy by 8.7 meV per atom, by the program s-dftd3. In our tests of HSE06+D3, crystals in which it moved by over 8 meV per atom typically came out 2% larger in volume than in r²SCAN+rVV10, and others 3% smaller. So this cell and its energy may be false.", "D3's coefficients change steeply with this crystal's size, which may have given it a false cell, energy, modulus or magnetic order."]}}, "run_times": {"this_calculation": ["The learned potential PET-MAD, first guess at the structure, which DFT may not use (68 atoms): 22 s on 4 vCPUs (Intel Xeon).", "revPBE+D3 single point (68 atoms, 12 k-points, spin-polarised): 36 s on 16 vCPUs (Intel Xeon).", "revPBE+D3 relaxation, 2 runs (68 atoms): 37 s (54 k-points, 3 steps) and 76 s (12 k-points, 12 steps) on 16 vCPUs.", "revPBE+D3 single point with band energies, 2 runs (68 atoms, 12 k-points): 27 s (bands at 19 k-points) and 49 s (bands at 48 k-points) on 16 vCPUs.", "s-dftd3, D3 dispersion energies at several volumes (68 atoms): 1 s on 4 vCPUs (Intel Xeon).", "Together these used 62 vCPU-minutes."]}}